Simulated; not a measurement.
{"formula": "Ti3Ir", "space_group": "Pm-3n", "property": "sound speeds, the Debye temperature, and rough estimates of the thermal conductivity", "method": {"name": "Christoffel's equation for sound, starting from the crystal as relaxed in vdW-DF-cx", "program": "VASP 6.6.1", "run_in": "vdW-DF-cx", "by_quantity": ["Debye temperature, longitudinal speed of sound, transverse speed of sound: vdW-DF-cx, from the elastic constants"], "in_general": "The elastic constants, from strained cells in the ground state's own method, give the speeds and the Debye temperature. Cahill's model gives the conductivity of a glass, and Slack's formula a rough one for the crystal, with no scattering calculated and the anharmonicity guessed from Poisson's ratio. In our test on 51 measured crystals, with r²SCAN's elastic constants, Slack's was typically off by a factor of 2.6, either way. The ground state's own program gives the stresses. Our own scripts fit the elastic constants to them, and apply the published formulas."}, "caution": "Some of these results are doubtful; see the notes after them.", "structure": {"cell": {"a": 4.96}, "sites": [["Ti", "6c", 0.25, 0, 0.5], ["Ir", "2a", 0, 0, 0]], "relaxed_in": "vdW-DF-cx", "starting_structure": "a measured one from the Crystallography Open Database"}, "values": {"longitudinal_sound_speed_of_a_polycrystal_in_km/s": 4.61, "shear_sound_speed_of_a_polycrystal_in_km/s": 1.13, "Debye_mean_of_the_sound_speeds_in_km/s": 1.27, "highest_sound_speed_in_any_direction_in_km/s": 4.73, "lowest_sound_speed_in_any_direction_in_km/s": 0.94, "acoustic_impedance_of_a_polycrystal_in_MRayl": 42.1, "Debye_temperature_from_the_elastic_constants_in_K": 153, "least_lattice_thermal_conductivity_at_300_K_by_Cahill's_model_in_W/(m_K)": 0.57, "lattice_thermal_conductivity_at_300_K_by_Slack's_formula_in_W/(m_K)": null}, "notes_on_the_results": {"notes": ["Sound, from the elastic constants by VASP's vdW-DF-cx: in a polycrystal 4.61 km/s lengthwise and 1.13 in shear, from a bulk modulus of 179 GPa, a shear modulus of 11.6 GPa and a density of 9.14 g/cm³. Its acoustic impedance is 42.1 MRayl.", "The three waves' speeds in km/s are 4.73, 0.94 and 0.94 along a. Over all directions they range from 0.94 to 4.73.", "Debye temperature: 153 K, from a mean speed of 1.27 km/s, which is over the single crystal's directions and weights the slowest waves most.", "Cahill's model gives 0.57 W/(m K) at 300 K for the conductivity that its lattice would have as a glass, which is roughly the least that it could have.", "In vdW-DF-cx it is a metal, whose electrons carry and scatter heat, so Slack's estimate is left out.", "A strain moves atoms by up to 0.07 Å, so a constant may depend on the strain's size."]}, "run_times": {"this_calculation": ["The learned potential PET-OMat, finite-difference Hessian to precondition DFT's relaxation, 3 runs (8 atoms): 1 to 10 s each on 4 vCPUs, summing to 20 s.", "VASP, vdW-DF-cx relaxation in a fixed cell for the elastic constants, 3 runs (8 atoms, 14×14×14 k-mesh): from 2.5 min (1 step) to 47 min (6 steps) on 16 vCPUs, summing to 80 min.", "VASP, vdW-DF-cx single point for the elastic constants (8 atoms, 14×14×14 k-mesh): 2.4 min on 16 vCPUs (AMD EPYC).", "Together these used 22 vCPU-hours."]}}